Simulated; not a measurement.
{"formula": "Ti3CrB4", "space_group": "Pmmm", "property": "magnetic ordering temperature, exchange couplings and magnons", "method": {"name": "r²SCAN linear response, with a classical Monte Carlo", "program": "The DFT code and UppASD 6.0.2"}, "notes": ["The spins are turned slightly, with all the electrons free to relax, and the energy is mapped on E = −Σ J e·e over pairs of unit vectors, so a positive J favours parallel spins.", "The model leaves out anisotropy, which can hold a collinear order against a small gain.", "The Curie–Weiss temperature is much rougher than an ordering temperature, and can have the wrong sign where couplings compete.", "A coupling's neighbours are the number of such pairs that an atom of its first site has, on average.", "An element's sites are numbered as they come in the structure.", "The remaining notes are on the crystal's structure and ground state.", "r²SCAN puts the magnetic metals Cr, Fe and Co too low in energy beside many of their compounds, so one that has been made can seem unstable, most of all where that element is among its competing phases.", "r²SCAN can give a metal moments that are too large, or that the real one lacks, and can choose the wrong order."], "caution": "Some of these results are doubtful; see the notes after them.", "values": {"curie_temperature_K": null, "mean_field_temperature_K": null, "curie_weiss_temperature_K": 302, "model_keeps_the_order": false, "magnon_bandwidth_meV": null, "mean_spins_with_what_they_induce_μB": {"Cr": 1.27}, "chief_couplings": [{"pair": "Cr–Cr", "distance_Å": 3.03, "neighbours": 2, "J_meV": 47.2}, {"pair": "Cr–Cr", "distance_Å": 3.2, "neighbours": 2, "J_meV": 7.5}, {"pair": "Cr–Cr", "distance_Å": 4.41, "neighbours": 4, "J_meV": -3.9}, {"pair": "Cr–Cr", "distance_Å": 6.06, "neighbours": 2, "J_meV": -3.3}, {"pair": "Cr–Cr", "distance_Å": 6.85, "neighbours": 4, "J_meV": -2.0}, {"pair": "Cr–Cr", "distance_Å": 8.81, "neighbours": 4, "J_meV": -1.2}, {"pair": "Cr–Cr", "distance_Å": 8.81, "neighbours": 4, "J_meV": 1.1}]}, "structure": {"cell": {"a": 3.028, "b": 3.202, "c": 8.275}, "sites": [["Ti", "1a", 0, 0, 0], ["Ti", "2s", 0.5, 0, 0.3137], ["Cr", "1g", 0, 0.5, 0.5], ["B", "2r", 0, 0.5, 0.2162], ["B", "2t", 0.5, 0.5, 0.1064]], "relaxed_in": "r²SCAN", "starting_structure": "a calculated one, made by putting other elements into a structure from the Materials Project or the Crystallography Open Database and relaxing it with the learned potential PET-OMat"}, "ground_state": {"method": "r²SCAN", "program": "dft", "energy_above_hull_meV_per_atom": 42, "magnetic_order": "ferromagnetic", "kind_of_order_is_decided_in_this_method": false}, "notes_on_the_results": {"notes": ["In this calculation it is a metal. The moment on Ti2 (0.22 μB) counts as induced, and not as a spin. Induced moments are by Hirshfeld's partitioning.", "All of one atom's couplings add up to: Cr +78.1 meV. The model fades them out between 12 and 24 Å, and each sum is of the faded ones, though the chief couplings are given whole.", "Cooled in UppASD, the model ends in a spiral with a period of about 12 Å, 10 meV per spin below this order. That gain is 21.1% of the cooled state's energy. In that state the Cr–Cr pairs at 3.20 Å that are parallel in this order have a mean cosine of −0.14, and the Cr–Cr pairs at 4.41 Å that are parallel in this order have a mean cosine of −0.14.", "In a classical Monte Carlo (UppASD) the cooled state orders at 161 K, against 383 K in mean field. Since that state isn't the collinear order that was calculated, neither of its temperatures is given as a value. Couplings from small turns may not hold so far from the calculated order, so they suggest only that turning some spins would lower it.", "The response is on a k-mesh of 1,024 points, with a smearing of 0.1 eV.", "A metal's distant couplings converge slowly. In our test on 142 metals of up to 16 atoms, by the force theorem, a k-mesh 1.5 times as fine, with the couplings faded out by 36 Å, changed the mean-field temperature by a median 1%. It changed those stiffnesses and magnon speeds that we would give as values by a median 3%, and one in ten by over 14%, and it reversed the order's stability against small turns in 9 of the metals.", "The remaining notes are on the crystal's structure and ground state.", "The magnetic order is undecided, since the lowest states are too close to rank with confidence."]}, "run_times": {"this_property": ["r²SCAN single point (8 atoms, 196 k-points, spin-polarised, light settings): 8 s on 4 vCPUs (AMD EPYC).", "r²SCAN single point with exchange couplings (8 atoms, 1,024 k-points, spin-polarised): 10 min on 4 vCPUs (Intel Xeon).", "UppASD, classical Heisenberg Monte Carlo temperature scan with the model's ground state (1 spin and 352 couplings per cell, supercells of some thousands of spins): 13 min on 2 vCPUs (AMD EPYC).", "Together these used 67 vCPU-minutes."]}}